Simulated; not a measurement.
{"formula": "Y2Ir2O7", "space_group": "Fd-3m", "property": "surface energy and work function", "of": {"face": "(1 1 0)", "terminations": ["2 O, with YIr at 0.27 Å beneath it as cut", "YIrO3, with 2 O at 1.52 Å beneath it as cut"]}, "method": {"name": "r²SCAN on a slab", "program": "dft", "known_error": "In our r²SCAN tests on four faces of Fe and Ni, work functions were 0.25 to 1.0 eV too low, and Fe's mean surface energy matched measurement; other magnets' are untested."}, "notes": ["The slab was started in the crystal's magnetic order, and no other was tried at the face.", "The surface stress is rough: in our test on one face of a metal, it went from 0.8 to 1.9 N/m with the mesh and the thickness.", "The moments are sizes, for each element's outermost atoms, however deep those lie. Each is within a sphere whose radius is about 0.4 of its atom's shortest bond, so a change in that bond at the face changes the value by that alone.", "The cut breaks 11.0 Y–O (2.20 to 2.44 Å) and 8.2 Ir–O (2.00 Å) bonds per nm², for the two new faces together.", "The slab's two sides differ, so its energy and stress are their means, and any pair of numbers is in the order of the terminations.", "The slab is bare and stoichiometric. A learned potential (PET-OMat) chose its cut and starting positions, from which r²SCAN relaxed it, with its middle held. A reconstruction may have been missed, and no other thickness was tried.", "The values leave out spin–orbit coupling.", "The remaining notes are on the crystal's structure and ground state.", "Without a U, r²SCAN can turn an insulating oxide or halide with moments into a metal.", "The magnetic orders were compared without spin–orbit coupling, which is strong on Ir, and can change which is lowest.", "r²SCAN can give a metal moments that are too large, or that the real one lacks, and can choose the wrong order."], "caution": "The crystal's structure or ground state is in some doubt; see the notes after the results.", "structure": {"origin_choice": 2, "cell": {"a": 10.164}, "sites": [["Y", "16c", 0, 0, 0], ["Ir", "16d", 0.5, 0.5, 0.5], ["O", "8a", 0.125, 0.125, 0.125], ["O", "48f", 0.4128, 0.125, 0.125]], "relaxed_in": "r²SCAN", "starting_structure": "a calculated one from the Materials Project", "slab": {"atoms": 66, "thickness_A": 10.8, "surface_cell": {"a": 7.19, "b": 10.16, "gamma": 90.0}}}, "values": {"mean_surface_energy_J_per_m2": 1.81, "work_function_eV": [4.23, 4.22], "mean_tensile_surface_stress_averaged_over_directions_N_per_m": 0.8, "outer_atoms_move_out_from_slab_middle_A": [{"O": -0.06}, {"Ir": -0.12, "Y": -0.18, "O": -0.02}], "moment_within_spheres_of_topmost_atoms_μB": [{"Ir": 0.61}, {"Ir": 0.04}], "their_moment_within_spheres_in_the_crystal_μB": [{"Ir": 0.5}, {"Ir": 0.5}]}, "ground_state": {"method": "r²SCAN", "program": "dft", "energy_above_hull_meV_per_atom": 0, "magnetic_order": "ferromagnetic"}, "notes_on_the_results": {"notes": ["Another cut of this face gives 1.85 J/m², as the mean of its two sides.", "The remaining notes are on the crystal's structure and ground state.", "The Ir ions lie on a symmetry axis and, by a rough count from the net moment, may have their d level partly filled, and no run started from a Jahn–Teller distortion that alternates from ion to ion. So r²SCAN could have missed a gap that needs such a distortion, or an order of the orbitals or charges.", "Spin–orbit coupling takes the ground state's density of states at the Fermi level from 0.25 to 0.39 per eV per atom.", "Spin–orbit coupling takes the ground state's largest spin moment from 0.50 to 0.26 μB."]}, "run_times": {"this_property": ["The learned potential PET-OMat, first guess at the structure, which DFT may not use (22 atoms): 9 s on 4 vCPUs (AMD EPYC).", "The learned potential PET-OMat, screening and relaxations of candidate slabs, 4 runs: from 55 s (at most 96 atoms, 1 face) to 4.3 min (at most 157 atoms, 4 faces) on 16 vCPUs, summing to 9.3 min.", "r²SCAN relaxation in a fixed cell, 4 runs (spin-polarised, cell with vacuum): from 4.3 min (44 atoms, 36 k-points, 7 steps) to 68 min (66 atoms, 36 k-points, 10 steps) on 16 vCPUs (AMD EPYC), summing to 2.4 h.", "r²SCAN single point, 7 runs (spin-polarised): from 3.0 min (44 atoms, 64 k-points, cell with vacuum) to 16 min (66 atoms, 48 k-points, cell with vacuum) on 16 vCPUs, summing to 58 min.", "Together these used 57 vCPU-hours.", "These runs were for 4 cuts of its faces together."]}}